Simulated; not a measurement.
{"formula": "Sc(ClO4)2(OH)·H2O", "space_group": "P2_1/c", "property": "effective masses", "method": {"name": "r²SCAN+rVV10 without spin–orbit coupling or phonons, as the bare bands' conductivity masses, averaged over each edge's carriers at 300 K", "program": "The DFT code and BoltzTraP2 26.3.1"}, "notes": ["A carrier's mass is the harmonic mean over directions.", "The distance to the next band is the least at one k-point, among the states within 0.1 eV of the edge.", "A density-of-states mass gives the effective density of states at 300 K, and can lie under the conductivity mass where a band isn't parabolic.", "Values are capped at 50 mₑ. A heavier mass is only rough, and the interpolation's noise can make it far too light.", "Coordinates of k are in the reciprocal axes of the conventional cell.", "The remaining notes are on the crystal's structure and ground state.", "The gap in r²SCAN+rVV10 is typically 20 to 30% too narrow, by our tests."], "caution": "Some of these results are doubtful; see the notes after them.", "structure": {"cell": {"a": 8.76, "b": 7.126, "c": 14.208, "beta": 124.21}, "sites": [["Sc", "4e", 0.217, 0.0291, 0.0837], ["H", "4e", 0.0217, 0.7757, 0.5796], ["H", "4e", 0.2813, 0.5748, 0.4178], ["H", "4e", 0.2979, 0.743, -0.0138], ["Cl", "4e", 0.1285, 0.1284, 0.7175], ["Cl", "4e", 0.5011, 0.0979, 0.6391], ["O", "4e", 0.0126, 0.6513, 0.5487], ["O", "4e", 0.0321, 0.2092, 0.7613], ["O", "4e", 0.0065, 0.0358, 0.6106], ["O", "4e", 0.2237, 0.217, 0.1989], ["O", "4e", 0.2869, 0.6214, 0.4846], ["O", "4e", 0.273, 0.0036, 0.7985], ["O", "4e", 0.3656, 0.5461, 0.1009], ["O", "4e", 0.3634, 0.56, 0.8835], ["O", "4e", 0.4093, 0.224, 0.0835], ["O", "4e", 0.4103, 0.6267, 0.7379]], "relaxed_in": "r²SCAN+rVV10", "starting_structure": "a calculated one from the Materials Project"}, "values": {"electron_mass_mₑ": 25, "electron_masses_by_direction_mₑ": {"at 17° from the normal to the bc plane": 9.8, "along b": "over 50", "at 17° from c": "over 50"}, "electron_mass_within_layers_mₑ": 17, "electron_density_of_states_mass_mₑ": 21, "effective_density_of_conduction_states_at_300_K_per_cm3": 2.4e+21, "conduction_bottom_at": "zone-boundary point k = (0, 0.5, 0)", "distance_to_the_next_conduction_band_eV": 0.0, "hole_mass_mₑ": "over 50", "hole_masses_by_direction_mₑ": {"at 10° from c": "over 50", "along b": "over 50", "at 10° from the normal to the bc plane": "over 50"}, "hole_mass_within_layers_mₑ": "over 50", "hole_density_of_states_mass_mₑ": 30, "effective_density_of_valence_states_at_300_K_per_cm3": 4.1e+21, "valence_top_at": "near k = (0.2, 0.38, −0.38)", "distance_to_the_next_valence_band_eV": 0.0}, "ground_state": {"method": "r²SCAN+rVV10", "program": "dft", "energy_above_hull_meV_per_atom": 70, "magnetic_order": "none"}, "notes_on_the_results": {"notes": ["Electrons, whose edge lies at the zone-boundary point k = (0, 0.5, 0): 9.79 mₑ at 17° from the normal to the bc plane, 69 along b and 230 at 17° from c, with a harmonic mean of 24.8. Within the layers the mass runs from 9.79 mₑ at 17° from the normal to the bc plane to 69 along b, with a harmonic mean of 17.1, or 16.4 with the heavier counted as 50. Their density-of-states mass, with all bands and valleys, is 20.8 mₑ. Two bands meet at the edge, to within 5 meV.", "The valence band comes within 0.02 eV of its top at the zone-boundary point k = (0, 0.5, 0) too.", "Holes, whose edge lies at a point near k = (0.2, 0.38, −0.38): 84 mₑ at 10° from c, 86 along b and 210 at 10° from the normal to the bc plane, with a harmonic mean of 110. Within the layers the mass runs from 86 mₑ along b to 210 at 17° from the normal to the bc plane, with a harmonic mean of 120. Their band comes within 0.02 eV of that edge at the zone-boundary point k = (0, 0.5, 0), where the gap counts as direct. Their density-of-states mass, with all bands and valleys, is 29.7 mₑ. At the edge's own wavevector, the next band lies 0.01 eV lower. Among the states within 0.1 eV of the edge, that vertical distance falls to zero.", "A check of the slopes at some points suggests that the interpolation makes the holes about 13% too heavy.", "The remaining notes are on the crystal's structure and ground state.", "The crystal's relaxation moved far from the starting structure."], "on_the_method": {"known_error": "We have no test on bands as narrow as its electrons' and holes', whose masses depend strongly on the functional, and whose real carriers often hop as small polarons."}}, "run_times": {"this_property": ["r²SCAN+rVV10 single point with band energies, 6 runs (64 atoms, 18 k-points): from 9 s (bands at 5 k-points) to 1.7 min (bands at 320 k-points) on 16 vCPUs (AMD EPYC), summing to 4.8 min.", "BoltzTraP2, band interpolation and Boltzmann transport (64 atoms, 24 bands, 86 irreducible k-points): 5 s on 4 vCPUs (AMD EPYC).", "Together these used 78 vCPU-minutes."]}}